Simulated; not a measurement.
{"material": "A free film of rutile (P4₂/mnm) SnO2 with (100) faces, 6 layers of cations thick, in a 2×1 cell, at its crystal's own lattice, with 2 × (HCl taken up) on each face of the cell", "series": ["A free film of rutile (P4₂/mnm) SnO2 with (100) faces, 6 layers of cations thick, in a 2×1 cell, at its crystal's own lattice, with both faces ended alike. What changes is the ending."], "method": "Plane-wave PAW DFT in VASP 6.6.1, with static nuclei and a 600 eV cutoff, on a neutral periodic film of Sn12O24Cl4H4 with 14 Å of vacuum and a dipole correction. It was cut from the crystal's r²SCAN+rVV10 structure (indexed on a cell of 4.748, 4.748 and 3.201 Å at 90.0°, 90.0° and 90.0°), with a face of 6.401 × 4.748 Å at 90.0°. Energies are on a 2×3 k-mesh that is shifted off Γ. Levels are on a 3×4 one with Γ, which can miss a band's edge, and so are HSE06's energies, as differences from r²SCAN+rVV10's. One-shot HSE06 is HSE06's energy and levels on r²SCAN+rVV10's orbitals, without self-consistency. There is no vibrational energy, substrate or electrode. The learned potential PET-MAD, with an electrostatic term of ours, relaxed 483 arrangements of a face on 1 cut of the crystal, with the inside held, and then 12 whole films. With its steps, r²SCAN+rVV10 relaxed 1 structure. No larger cell was searched, and no other phase unless the film fell into it. Its cations were cut only as they can be in the face's smallest cell. Every atom was free, with no symmetry. The other functionals' values are single points on that structure and on its crystal's. By our own marks, a film keeps its phase if at most a twentieth of its middle layers' bonds break, as few are new, and as vectors they lie within 0.35 Å of the crystal's on average. A bond that moves by over 1.2 Å counts as broken.", "known_errors": ["We have no measured energy for this sort of ending.", "The crystals' ionisation energies in HSE06, one-shot or self-consistent, against 9 from photoemission on oxides and GaN: 7% off on average (our mark is 10%), and 3 are too large in size; the changes between them are 71% off (mark 50%), and 24 of 27 go the right way. This missed our marks.", "A search with twice the effort, from another seed, found a lower form, by over 0.02 J/m², in 3 of 34 films with an ending or moved ions that keep their phase. The largest gain was 0.09 J/m², or 8% of their mean surface energy.", "The records give the forms so found, but a film with no such start may have missed as much.", "With hydrogen on the faces, the levels depend on which of several nearly tied arrangements is lowest. In 33 of our first 94 watered films with several forms, those within 0.1 eV of each other differed by over 0.5 eV in the vacuum's step, and by up to 1.9 eV, or 30% of an ionisation energy.", "In PBEsol, Quantum ESPRESSO's energies for each area differ from VASP's by 1.1% on average, in 82 of our bare films.", "On average over the 16 of our bare SnO2 films that had both, one-shot HSE06 differs from self-consistent HSE06 by 1.1% in the energy for each area, +0.05 eV (+0.6%) in the ionisation energy and +0.01 eV (+0.5%) in the gap."], "thickness_at_the_crystal's_density_nm": 1.42, "r²SCAN+rVV10_phase": "Of the 36 bonds that its middle has as cut, it has broken 0, and it has made 0 new. As vectors they lie 0.03 Å from the crystal's. The coordination there is 6.0. So it keeps its phase.", "energies": {"about": "The film's energy over that of its crystal and the gases, for the area of its two faces, so it's their mean. The cell takes up 4 HCl, as free molecules at 0 K.", "surface_energy_J_per_m2": {"r²SCAN+rVV10": -0.351, "r²SCAN": -0.346, "PBEsol": -0.429, "LDA": -0.664, "one-shot HSE06": -0.308}, "the_compound's_usual_phase": "rutile (P4₂/mnm)", "the_film's_energy_over_that_phase's_crystal_and_the_gases_meV_per_cation": {"r²SCAN+rVV10": -110.9, "r²SCAN": -109.5, "PBEsol": -135.6, "LDA": -210.0, "one-shot HSE06": -97.3}, "coverage": "6.58 × (HCl taken up) per nm²", "energy_of_the_change_from_the_bare_film_eV": {"for": "each (HCl taken up)", "r²SCAN+rVV10": -1.928, "r²SCAN": -1.706, "PBEsol": -1.609, "LDA": -2.088, "one-shot HSE06": -1.566, "methods_agree_on_the_sign": "yes"}}, "r²SCAN+rVV10_stress": {"about": "The film's stress beyond its crystal's, as the mean of its two faces. It's positive where a face would shrink, and x is along the cell's first axis.", "surface_stress_N_per_m": {"xx": -3.39, "yy": -0.54, "xy": 0.0}}, "levels_eV": {"the_top's_vacuum_over_the_bottom's": {"r²SCAN+rVV10": 0.0, "r²SCAN": 0.0, "PBEsol": 0.0, "LDA": 0.0}, "about_the_edges": "Against the vacuum beside each face. The film's own edges are its last filled and first empty levels, wherever in the film they lie. The crystal's edges are those of the bulk, placed by the mean potential at the middle layers' cations, so they leave out surface states and confinement.", "the_film's_own_edges": {"r²SCAN+rVV10": {"top": {"ionisation_energy": 7.35, "electron_affinity": 6.15}, "bottom": {"ionisation_energy": 7.35, "electron_affinity": 6.15}, "gap": 1.2}, "one-shot HSE06": {"top": {"ionisation_energy": 8.0, "electron_affinity": 5.95}, "bottom": {"ionisation_energy": 8.0, "electron_affinity": 5.94}, "gap": 2.06}}, "the_crystal's_edges": {"r²SCAN+rVV10": {"top": {"ionisation_energy": 8.34, "electron_affinity": 6.56}, "bottom": {"ionisation_energy": 8.34, "electron_affinity": 6.56}, "gap": 1.78}, "one-shot HSE06": {"top": {"ionisation_energy": 9.21, "electron_affinity": 6.34}, "bottom": {"ionisation_energy": 9.21, "electron_affinity": 6.34}, "gap": 2.87}}, "change_in_the_crystal's_ionisation_energy_from_the_bare_film_as_the_faces'_mean": {"r²SCAN+rVV10": -0.02, "one-shot HSE06": -0.02, "methods_agree_on_the_sign": "too close to tell"}}, "r²SCAN+rVV10_structure": {"about": "Coordinations are Hoppe's effective ones, with their weighted bond lengths. An anion's charge is Bader's, with its hydrogens'. A face's anions are those down to 1.2 Å under its outer layer of cations.", "space_group_within_0.05_A": "Pmn2_1", "its_cut_leaves_two_like_faces": true, "the_crystal": {"coordination": 6.0, "bond_A": 2.061, "bader_charge_e": 2.6, "anions": ["8 O on 3 cations at 2.06 Å, -1.30 e"]}, "layers_of_cations_from_the_top": {"coordination": [5.9, 6.0, 6.0, 6.0, 6.0, 5.9], "bond_A": [2.127, 2.063, 2.062, 2.062, 2.063, 2.127], "bader_charge_e": [2.54, 2.6, 2.6, 2.6, 2.6, 2.54]}, "spacings_between_them_A": [2.386, 2.379, 2.378, 2.379, 2.386], "their_changes_from_the_crystal's_percent": [0.5, 0.2, 0.2, 0.2, 0.5], "each_face's_anions_and_any_foreign_ones_inside": {"top": ["2 Cl on 1 cation at 2.39 Å, -0.59 e", "2 O on 3 cations at 2.07 Å, -1.29 e", "2 OH on 2 cations at 2.05 Å, -0.65 e"], "bottom": ["2 Cl on 1 cation at 2.39 Å, -0.59 e", "2 O on 3 cations at 2.07 Å, -1.29 e", "2 OH on 2 cations at 2.05 Å, -0.65 e"]}, "cell_A": [[6.401, 0.0, 0.0], [0.0, 4.748, 0.0], [0.0, 0.0, 29.8]], "fractional_positions": {"Cl": "0.2502 0.7908 0.7653; 0.7502 0.7908 0.7653; 0.4999 0.2908 0.2347; 0.9999 0.2907 0.2347", "H": "0.0001 0.1051 0.7419; 0.5002 0.1051 0.7419; 0.2500 0.6051 0.2581; 0.7500 0.6052 0.2580", "O": "0.5002 0.2845 0.7259; 0.0002 0.2845 0.7259; 0.0002 0.7008 0.6699; 0.5002 0.7008 0.6699; 0.2501 0.2022 0.6495; 0.7501 0.2022 0.6495; 0.2501 0.8019 0.5896; 0.7501 0.8019 0.5896; 0.0001 0.3027 0.5701; 0.5001 0.3027 0.5701; 0.0001 0.6991 0.5095; 0.5001 0.6991 0.5095; 0.7501 0.1991 0.4905; 0.2501 0.1991 0.4905; 0.2500 0.8027 0.4299; 0.7500 0.8027 0.4299; 0.0000 0.3019 0.4104; 0.5000 0.3019 0.4104; 0.5000 0.7022 0.3505; 0.0000 0.7022 0.3505; 0.7500 0.2008 0.3301; 0.2500 0.2008 0.3301; 0.7500 0.7845 0.2741; 0.2500 0.7845 0.2741", "Sn": "0.2502 0.5007 0.6998; 0.7502 0.5007 0.6998; 0.0001 0.0020 0.6197; 0.5001 0.0020 0.6197; 0.2501 0.5011 0.5399; 0.7501 0.5011 0.5399; 0.0001 0.0011 0.4601; 0.5001 0.0011 0.4601; 0.2500 0.5020 0.3803; 0.7500 0.5020 0.3803; 0.5000 0.0007 0.3002; 0.0000 0.0007 0.3002"}}, "run_times": ["a crystal's r²SCAN+rVV10 relaxation in VASP, with steps from PET-MAD (6 atoms): 398 s on 16 vCPUs (AMD EPYC).", "a search of the faces with the learned potential PET-MAD, 5 runs (18 to 44 atoms): 106 to 299 s each on 16 vCPUs (AMD EPYC, Intel Xeon).", "a film's r²SCAN+rVV10 relaxation in VASP, with steps from PET-MAD, 3 runs (18 to 44 atoms): 778 to 2,251 s each on 16 vCPUs (AMD EPYC, Intel Xeon).", "relaxations with the learned potential PET-MAD (44 atoms): 44 s on 8 vCPUs (Intel Xeon).", "a film's single points in VASP, in r²SCAN+rVV10, r²SCAN, PBEsol and the LDA, with Bader's charges by critic2, 2 runs (18 to 44 atoms): 473 to 1,359 s each on 16 vCPUs (AMD EPYC).", "a film's one-shot HSE06 single point in VASP, after one in r²SCAN+rVV10, 2 runs (18 to 44 atoms): 584 to 1,653 s each on 16 vCPUs (AMD EPYC, Intel Xeon).", "a crystal's single points in VASP, in r²SCAN+rVV10, r²SCAN, PBEsol and the LDA, with Bader's charges by critic2, 2 runs (6 to 12 atoms): 265 to 323 s each on 16 vCPUs (AMD EPYC, Intel Xeon).", "a crystal's one-shot HSE06 single point in VASP, after one in r²SCAN+rVV10, 3 runs (6 to 12 atoms): 343 to 631 s each on 16 vCPUs (AMD EPYC).", "a crystal's single points in VASP, in r²SCAN+rVV10, r²SCAN, PBEsol and the LDA, with Bader's charges by critic2 (6 atoms): 162 s on 8 vCPUs (AMD EPYC).", "a molecule's r²SCAN+rVV10 relaxation in VASP, and its single points in the other functionals (2 atoms): 239 s on 16 vCPUs (AMD EPYC)."]}